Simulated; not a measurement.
{"formula": "AuRhS2", "space_group": "R-3m", "property": "electronic permittivity and Born charges", "method": {"name": "HSE06 perturbation theory, with the ions held, on the structure from r²SCAN", "program": "dft", "known_error": "In our tests of HSE06 on 19 crystals without moments, the electronic permittivity was typically 2% from the measured one, and at worst 35% too low."}, "notes": ["The indices and the reflectance, at normal incidence, hold well below the gap and above the vibrations, and the polarisability is by Clausius and Mossotti's relation. A single permittivity is a mean over directions, and the single index and the reflectance follow from the mean electronic permittivity. The principal indices are listed lowest first, and the birefringence is their spread.", "Tensors have x along a and y in the plane of a and b, and a Born tensor is that of the atom at its site's listed position, with a row for each direction of the field.", "The structure's stability wasn't tested in HSE06.", "The values leave out spin–orbit coupling."], "caution": "Some of these results are doubtful; see the notes after them.", "structure": {"cell": {"a": 3.548, "c": 20.897}, "sites": [["Au", "3a", 0, 0, 0], ["Rh", "3b", 0, 0, 0.5], ["S", "6c", 0, 0, 0.1099]], "relaxed_in": "r²SCAN", "starting_structure": "a calculated one from the Open Quantum Materials Database"}, "values": {"electronic_permittivity": 10.1, "refractive_index": 3.18, "principal_refractive_indices": [3.166, 3.166, 3.221], "birefringence": 0.055, "reflectance_below_the_gap": 0.272, "electronic_polarisability_Å3_per_formula_unit": 13.6, "electronic_permittivity_tensor": [[10.0, 0, 0], [0, 10.0, 0], [0, 0, 10.4]], "born_charges_e": [{"site": "Au", "mean": -0.14, "tensor": [[-0.46, 0, 0], [0, -0.46, 0], [0, 0, 0.49]]}, {"site": "Rh", "mean": 0.62, "tensor": [[1.24, 0, 0], [0, 1.24, 0], [0, 0, -0.62]]}, {"site": "S", "mean": -0.24, "tensor": [[-0.39, 0, 0], [0, -0.39, 0], [0, 0, 0.06]]}]}, "ground_state": {"method": "r²SCAN", "program": "dft", "energy_above_hull_meV_per_atom": 0, "magnetic_order": "none"}, "notes_on_the_results": {"notes": ["Where the gap without exact exchange is narrow or closed, as it is here, HSE06's electronic permittivity can be far off.", "The remaining notes are on the crystal's structure and ground state.", "At its size, the gap in r²SCAN is typically 20 to 40% too narrow, by our tests, and can be under half the real one."]}, "run_times": {"this_property": ["HSE06 single point (4 atoms, 108 k-points): 12 s on 16 vCPUs (Intel Xeon).", "HSE06 DFPT permittivity and Born charges with their ground state (4 atoms, 108 k-points, further k-points of its own for the field's response): 39 s on 16 vCPUs (Intel Xeon).", "Together these used 14 vCPU-minutes."]}}